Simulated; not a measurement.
{"formula": "Ca2Zn4Ga3Ge", "space_group": "P-4m2", "property": "Bader charges", "method": {"name": "r²SCAN, with Bader's analysis of the density", "program": "our DFT code", "known_error": "In our tests on over 100 crystals, our DFT code's and VASP's mean charges of an element differed by 0.01 e in the median, and by about 0.3 e at most, in perchlorates, where our DFT code's match a calculation with all the electrons."}, "notes": ["Sites are numbered by element in the order of the structure's list, and are given only where an element's atoms differ by 0.05 e or more.", "A Bader charge is not an oxidation state: in a salt it's usually smaller, and in an alloy it also counts how the atoms share the space.", "Our own script averages the atoms' charges, and gives any maximum of the density on a bond between two like atoms of a non-metal or metalloid to those atoms.", "Electrons between the atoms, as in an electride, count as an atom's unless the density has a maximum there."], "structure": {"cell": {"a": 4.166, "c": 10.896}, "sites": [["Ca", "2g", 0, 0.5, 0.2457], ["Zn", "1a", 0, 0, 0], ["Zn", "1b", 0.5, 0.5, 0], ["Zn", "2g", 0, 0.5, 0.6405], ["Ga", "1c", 0.5, 0.5, 0.5], ["Ga", "2g", 0, 0.5, 0.8652], ["Ge", "1d", 0, 0, 0.5]], "relaxed_in": "r²SCAN", "starting_structure": "a calculated one from the Alexandria database"}, "values": {"mean_charges_e": {"Ca": 1.4, "Zn": -0.22, "Ga": -0.45, "Ge": -0.56}, "charges_of_unlike_sites_e": {"Zn1": -0.15, "Zn2": -0.15, "Zn3": -0.29, "Ga1": -0.18, "Ga2": -0.59}, "mean_basin_volumes_Å3": {"Ca": 14.5, "Zn": 18.3, "Ga": 21.4, "Ge": 22.9}}, "ground_state": {"method": "r²SCAN", "program": "our DFT code", "energy_above_hull_meV_per_atom": 48, "magnetic_order": "none"}, "run_times": {"this_property": ["Our DFT code, r²SCAN single point with Bader charges (10 atoms, 432 k-points): 34 s on 4 vCPUs (AMD EPYC)."]}}